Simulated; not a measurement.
{"reaction": "[As(C₂O₄)(OH)₄]⁻ + C₂H₂O₄ ⇌ [As(C₂O₄)₂(OH)₂]⁻ + 2 H₂O", "what": "Exchange of hydroxide, oxide or water for C₂H₂O₄, to give As(V) with 2 × oxalate, at a net charge of −1", "ligand": {"name": "oxalate", "as_a_neutral_molecule": "C₂H₂O₄", "SMILES_without_its_movable_protons,_and_with_its_donors_numbered": "[O-:1]C(=[O:2])C([O-:3])=[O:4]"}, "about": "An equilibrium in water at 25 °C and infinite dilution, of the sort that decides what wet etches, cleans and polishes dissolve and keep in solution. A complex here has one central atom, and is given in its lowest form found, with whatever number of bound waters that has. Ions and ligands are crossed to fill series, so many of these species would really precipitate, polymerise or react further, or form too slowly to be seen, and none of that is considered.", "series": ["Exchange of hydroxide, oxide or water for C₂H₂O₄, to give M(V) with 2 × oxalate, at a net charge of −1", "Exchange of hydroxide, oxide or water for L, with a charge of 0, to give As(V) with 2 × L, at a net charge of −1", "Exchange of hydroxide, oxide or water for C₂H₂O₄, to give As(V) with n × oxalate, at a net charge of −1", "Exchange of hydroxide, oxide or water for C₂H₂O₄, to give As(V) with 2 × oxalate, at a net charge of q"], "method": {"solvent": "There are two models of the water, both inside a continuum. The fuller one gives each solute 12 explicit outer waters, beyond any that are bound to its centre. The other has no outer waters. The continuum has no hydrogen bonds, and hydrates small or highly charged ions too weakly, so without outer waters a reaction that neutralises charge is often too favourable by many powers of ten.", "structures": "The learned potential OrbMol-v2, with a cheap continuum and corrections from DFT, searched the number of bound waters, the donors, the protons' places, the shape and the conformation. The lowest forms were then relaxed in B3LYP-D4 by PySCF, in C-PCM water with SMD's radii, with def2-SVP on H to F, def2-TZVP on heavier atoms (less the main groups' f functions), and diffuse functions on N, chalcogens and halogens. They were ranked by their free energy in ωB97M-V, the main method, less 8 kJ/mol for each bound water, which is our estimate of its gain from outer waters. The lowest was given outer waters, as were any close second and any likely form with one or two more bound waters, which may last only among outer ones. The lowest of those was then taken, by that method and the potential's vibrations, or by DFT's own where those were in doubt. It's used in every method. The model with no outer waters uses the form from which that cluster was begun, which needn't be its own lowest. Except under its clusters, a species is described below as it is with no outer waters.", "outer_waters": "The learned potential searched about 250 arrangements of the outer waters on that form, and B3LYP-D4 relaxed the whole of the likeliest cluster in which the solute keeps its protons and ligands. Its vibrations are from one-sided differences of DFT's forces, less the potential's estimate of their anharmonic error. A solute X has the chemical potential of X(H₂O)₁₂, less that of (H₂O)₁₂ at a twelfth of the liquid's concentration. One minimum so stands for the liquid's many arrangements. Bound waters may come off as it relaxes, which leaves more than 12 outer ones, and those further ones are subtracted at water's own chemical potential. The solute's conformation isn't searched again among the waters, so it may keep an inner hydrogen bond that they would really open. A free ligand, or an ion with only water's ligands, usually has the mean of two or three independent searches. Any CCSD(T) value with outer waters is ωB97M-V's, plus what CCSD(T) changes in the reaction without them, in which each proton is for this counted as H₃O⁺ less H₂O. There is none if a species has another form among the waters.", "free_energies": "All methods share the terms for nuclear motion: a rigid rotor with B3LYP-D4's unscaled harmonic vibrations, from differences of its forces, with Grimme's free-rotor entropy for modes under about 100 cm⁻¹. Small imaginary wavenumbers, which waters' nearly free turns often give, count as real. The terms include the spin's multiplicity and the symmetry number, which for a complex and its clusters is that of its donors on the nearest ideal polyhedron, halved if it's chiral and its ligand isn't. A linear complex has the whole molecule's, if that is larger. Other forms, conformers and orbital degeneracy aren't counted. Solutes are at 1 mol/L, and water is the pure liquid.", "energies": "Final energies are single points by PySCF, in the def2-TZVPD basis with density fitting, in SMD's continuum of water at 25 °C, with SMD18's radii for Br and I and at least 2 Å for each metal. Elements past Kr have def2's scalar-relativistic core potentials, and there is no other relativity, no spin–orbit coupling and no counterpoise correction. The second continuum is C-PCM, with 1.2 times the van der Waals radii (1.32 Å for H, and at least 2.4 Å for metals) and no surface tensions. The values in a vacuum are on the same structures. There most ions with two or more negative charges don't bind their last electrons, which only the basis holds in. CCSD(T) is a composite estimate of its basis limit in a vacuum, with ωB97M-V's solvation energy added: Hartree–Fock in quadruple zeta, MP2's correlation extrapolated from triple and quadruple zeta (both by PySCF), and Psi4's DLPNO-CCSD(T) less its local MP2 in triple zeta, with its normal cut-offs, but for a tight one on pairs and looser ones on triples. The bases are jun-cc-pV(n+d)Z for H, B to F and Al to Cl, cc-pwCVnZ for the d block, and aug-cc-pwCVnZ less its highest diffuse shell for the heavier p block, with core potentials from Cu on. The d block's outer cores and the heavier p block's d shells are correlated, and other cores are frozen. On 14 small reactions of ours, the local approximation was 0.014 eV (0.6% of their mean size) from canonical CCSD(T) on average, and at most 0.04 eV (3%), and bound every complex a little too weakly.", "water": "With outer waters, a water molecule's chemical potential is the step from (H₂O)₁₂ to (H₂O)₁₃, by the means of about 16 searches of each. Without them, it's that of one molecule in the continuum, at 55.34 mol/L.", "properties": "Charges, spins and Wiberg's bond orders are of ωB97M-V's orbitals in SMD, in intrinsic atomic orbitals that are built on the free atoms' Hartree–Fock orbitals. The frontier levels are that calculation's too, where the lowest empty one is often a diffuse state, and the dipole is about the centre of mass.", "tests": "Of 464 species that were searched again with twice the starts, 13 came out over 14 kJ/mol lower with outer waters, which is 2.5 powers of ten in a constant, and 13 as much higher. The largest fall was 25 kJ/mol. Of 925 searches of outer waters on ions that had several, 1 ended over 25 kJ/mol above their middle one, or the lower of two. Such a stray is left out, but wouldn't be noticed in a complex with a ligand, which nearly always has only one. In 189 reactions with no outer waters, ωB97M-V/def2-QZVPPD was 2.9 kJ/mol from the main method on average (4.2% of their free energies' mean size). In 189 reactions with no outer waters, ωB97M-V by Psi4 was 0.9 kJ/mol from the main method on average (1.3% of their free energies' mean size).", "runs": "The runs below include those on rival forms, whose warnings needn't apply to the forms that are used."}, "results": [{"model": "with 12 outer waters", "equation": "[As(C₂O₄)(OH)₄]⁻ + C₂H₂O₄ ⇌ [As(C₂O₄)₂(OH)₂]⁻ + 2 H₂O", "known_error": "We found too few measured constants of this sort to check it. As a rough guide, this is the check of our binding constants. Against 553 binding constants that were measured, or follow from measured constants, ωB97M-V's values with 12 outer waters were 2.5 powers of ten off on average (50% of their mean size), with a mean error of +1.8.", "scatter": "Independent searches of one solute's outer waters scatter by about 6 kJ/mol, which here is a standard deviation of about 1.5 in the value.", "log₁₀ K of exchange": {"ωB97M-V": -0.9, "PBE0-D3(BJ)": -0.5, "r²SCAN-D4": -1.9, "CCSD(T)": 0.5}, "agreement": "The 4 methods differ in sign, and span 2.4. They share the structures and the model of the water, whose errors aren't in that spread."}, {"model": "with no outer waters", "equation": "[As(C₂O₄)(OH)₄]⁻ + C₂H₂O₄ ⇌ [As(C₂O₄)₂(OH)₂]⁻ + 2 H₂O", "known_error": "We found too few measured constants of this sort to check it. As a rough guide, this is the check of our binding constants. Against 553 binding constants that were measured, or follow from measured constants, ωB97M-V's values with no outer waters were 9.3 powers of ten off on average (185% of their mean size), with a mean error of +9.3.", "log₁₀ K of exchange": {"ωB97M-V": 3.6, "PBE0-D3(BJ)": 4.0, "r²SCAN-D4": 3.7, "LC-ωPBE-D3(BJ)": 4.3, "CCSD(T)": 5.1}, "agreement": "The 5 methods agree in sign, and span 1.5, or 42% of ωB97M-V's value. They share the structures and the model of the water, whose errors aren't in that spread.", "in_another_continuum": {"ωB97M-V in C-PCM": 3.8}}], "free_energy's_parts_kJ_per_mol": {"ωB97M-V energy in a vacuum": -35.8, "ωB97M-V SMD solvation": 27.1, "B3LYP-D4 nuclear motion, with spin and symmetry": -11.9, "total with no outer waters": -20.7, "ωB97M-V change to the model with outer waters": 25.9, "total with 12 outer waters": 5.2}, "species": [{"species": "[As(C₂O₄)(OH)₄]⁻", "spin": "singlet", "coordination_number": 6, "shape": "octahedral", "opposite_each_other": ["OH and OH", "OH and carboxyl O of C₂O₄", "OH and carboxyl O of C₂O₄"], "bonds_to_the_centre": [{"donor": "carboxyl O of C₂O₄", "B3LYP-D4_lengths_Å": [1.966, 1.967], "ωB97M-V_bond_orders": [0.43, 0.43]}, {"donor": "OH", "B3LYP-D4_lengths_Å": [1.8, 1.801, 1.816, 1.816], "ωB97M-V_bond_orders": [0.68, 0.68, 0.67, 0.67]}], "ωB97M-V_charges_e": {"As": 2.11, "C₂O₄": -1.28, "OH, on average": -0.46}, "most_positive_proton": {"on": "O", "ωB97M-V_charge_e": 0.412, "B3LYP-D4_bond_length_Å": 0.971}, "ωB97M-V_levels_eV": {"highest filled": -10.352, "lowest empty": 0.595}, "ωB97M-V_dipole_D": 10.51, "ωB97M-V_SMD_solvation_energy_kJ_per_mol": -265.9, "CCSD_T1_diagnostic": 0.0156, "B3LYP-D4_zero_point_energy_kJ_per_mol": 216.1, "symmetry_number": 2, "searched": {"relaxations by the learned potential": 220, "constitutions ranked by DFT": 20, "forms that DFT began to relax": 9}, "its_clusters_with_outer_waters": [{"hydrogen_bonds_given_to_the_outer_waters": 3, "hydrogen_bonds_taken_from_them": 6, "ωB97M-V_charge_on_them_e": -0.1, "B3LYP-D4_bonds_to_the_centre_Å": {"carboxyl O of C₂O₄": [1.946, 1.98], "OH": [1.784, 1.805, 1.806, 1.832]}, "ωB97M-V_chemical_potential_less_that_with_no_outer_waters_kJ_per_mol": 1.8}]}, {"species": "C₂H₂O₄", "spin": "singlet", "the_ligands'_movable_protons_are_on": {"carboxyl O": 2}, "most_positive_proton": {"on": "O", "ωB97M-V_charge_e": 0.444, "B3LYP-D4_bond_length_Å": 0.978}, "ωB97M-V_most_negative_donor's_charge_e": -0.55, "ωB97M-V_levels_eV": {"highest filled": -10.83, "lowest empty": 0.26}, "ωB97M-V_dipole_D": 4.28, "ωB97M-V_SMD_solvation_energy_kJ_per_mol": -45.9, "CCSD_T1_diagnostic": 0.0162, "B3LYP-D4_zero_point_energy_kJ_per_mol": 126.8, "symmetry_number": 1, "searched": {"relaxations by the learned potential": 176, "constitutions ranked by DFT": 1, "forms that DFT began to relax": 4}, "its_clusters_with_outer_waters": [{"hydrogen_bonds_given_to_the_outer_waters": 2, "hydrogen_bonds_taken_from_them": 3, "ωB97M-V_charge_on_them_e": 0.19, "ωB97M-V_chemical_potential_less_that_with_no_outer_waters_kJ_per_mol": -1.9}, {"hydrogen_bonds_given_to_the_outer_waters": 2, "hydrogen_bonds_taken_from_them": 2, "ωB97M-V_charge_on_them_e": 0.16, "ωB97M-V_chemical_potential_less_that_with_no_outer_waters_kJ_per_mol": -6.9}, {"hydrogen_bonds_given_to_the_outer_waters": 2, "hydrogen_bonds_taken_from_them": 4, "ωB97M-V_charge_on_them_e": 0.23, "ωB97M-V_chemical_potential_less_that_with_no_outer_waters_kJ_per_mol": -8.8}]}, {"species": "[As(C₂O₄)₂(OH)₂]⁻", "spin": "singlet", "coordination_number": 6, "shape": "octahedral", "opposite_each_other": ["OH and carboxyl O of C₂O₄", "OH and carboxyl O of C₂O₄", "carboxyl O of C₂O₄ and carboxyl O of C₂O₄"], "bonds_to_the_centre": [{"donor": "carboxyl O of C₂O₄", "B3LYP-D4_lengths_Å": [1.889, 1.891, 1.914, 1.927], "ωB97M-V_bond_orders": [0.52, 0.52, 0.5, 0.49]}, {"donor": "OH", "B3LYP-D4_lengths_Å": [1.771, 1.773], "ωB97M-V_bond_orders": [0.73, 0.73]}], "ωB97M-V_charges_e": {"As": 2.12, "C₂O₄, on average": -1.15, "OH, on average": -0.41}, "most_positive_proton": {"on": "O", "ωB97M-V_charge_e": 0.425, "B3LYP-D4_bond_length_Å": 0.973}, "ωB97M-V_levels_eV": {"highest filled": -10.673, "lowest empty": 0.331}, "ωB97M-V_dipole_D": 8.38, "ωB97M-V_SMD_solvation_energy_kJ_per_mol": -223.1, "CCSD_T1_diagnostic": 0.0167, "B3LYP-D4_zero_point_energy_kJ_per_mol": 217.1, "symmetry_number": 1.0, "searched": {"relaxations by the learned potential": 308, "constitutions ranked by DFT": 18, "forms that DFT began to relax": 10}, "other_forms": [{"form": "[As(C₂HO₄)(C₂O₄)(OH)₃]⁻", "spin": "singlet", "shape": "octahedral", "donors": {"carboxyl O of C₂HO₄": 1, "carboxyl O of C₂O₄": 2, "OH": 3}, "the_ligands'_movable_protons_are_on": {"carboxyl O": 1}, "free_energy_above_it_with_no_outer_waters_kJ_per_mol": {"ωB97M-V": 27.6, "PBE0-D3(BJ)": 31.6, "r²SCAN-D4": 26.9, "LC-ωPBE-D3(BJ)": 33.1}}], "B3LYP-D4_harmonic_wavenumbers_cm⁻¹": "49 68 72 103 174 208 218 236 263 282 292 294 303 312 324 337 345 360 377 476 477 592 599 612 618 660 672 800 803 836 839 902 910 1048 1068 1225 1242 1312 1342 1773 1773 1792 1803 3747 3752", "B3LYP-D4_atoms_Å": "As 0.000 0.000 0.000; O -0.833 0.766 1.513; C -0.054 0.992 2.547; O -0.418 1.493 3.587; C 1.410 0.547 2.296; O 1.582 0.040 1.100; O 2.280 0.670 3.131; O 1.019 -1.014 -1.228; C 0.974 -2.317 -1.066; O 1.528 -3.121 -1.783; C 0.127 -2.732 0.165; O -0.393 -1.701 0.784; O -0.020 -3.888 0.497; O 0.436 1.523 -0.796; O -1.545 -0.132 -0.856; H 1.319 1.827 -0.523; H -1.655 0.634 -1.446", "its_clusters_with_outer_waters": [{"hydrogen_bonds_given_to_the_outer_waters": 2, "hydrogen_bonds_taken_from_them": 7, "ωB97M-V_charge_on_them_e": -0.11, "B3LYP-D4_bonds_to_the_centre_Å": {"carboxyl O of C₂O₄": [1.886, 1.887, 1.926, 1.931], "OH": [1.765, 1.767]}, "ωB97M-V_chemical_potential_less_that_with_no_outer_waters_kJ_per_mol": 3.8}], "the_first_cluster's_B3LYP-D4_atoms_Å": "As 0.000 0.000 0.000; O -1.534 0.174 1.085; C -1.333 0.163 2.377; O -2.206 0.291 3.210; C 0.157 -0.043 2.742; O 0.918 -0.161 1.691; O 0.543 -0.092 3.894; O 1.613 -0.516 -0.831; C 1.814 -1.811 -0.975; O 2.786 -2.300 -1.501; C 0.659 -2.645 -0.372; O -0.278 -1.901 0.144; O 0.653 -3.861 -0.381; O 0.471 1.703 0.025; O -0.975 -0.006 -1.471; H 0.346 2.131 -0.867; H -1.584 0.810 -1.505; O -4.735 0.397 -0.889; H -4.310 -0.407 -1.257; H -4.739 0.224 0.082; O -1.585 -4.773 1.284; H -0.852 -4.492 0.704; H -2.282 -4.095 1.149; O -3.116 -1.804 -1.574; H -2.288 -1.276 -1.533; H -3.037 -2.357 -2.366; O 0.025 2.920 -2.357; H -0.935 2.773 -2.435; H 0.142 3.883 -2.342; O -0.177 -1.895 -3.464; H -0.431 -1.196 -2.834; H 0.514 -1.479 -4.027; O -4.676 -0.425 1.795; H -3.945 -0.040 2.314; H -4.344 -1.319 1.549; O -2.621 2.026 -1.491; H -3.451 1.520 -1.285; H -2.413 2.521 -0.664; O -1.773 3.254 0.866; H -0.922 2.777 0.773; H -1.547 4.191 0.766; O 1.809 -0.627 -4.974; H 1.452 -0.213 -5.774; H 1.956 0.121 -4.341; O 2.205 1.270 -3.045; H 2.161 0.687 -2.265; H 1.431 1.860 -2.934; O -3.674 -2.885 0.868; H -4.444 -3.465 0.765; H -3.475 -2.560 -0.046; O 3.340 -0.592 4.184; H 3.528 -0.533 5.133; H 2.380 -0.412 4.112"}], "run_times": ["a search by a learned potential (OrbMol-v2, with a cheap continuum), with single points and forces by B3LYP-D4 in C-PCM water in PySCF, 2 runs (18 to 23 atoms): 242 to 609 s each on 16 vCPUs (AMD EPYC).", "relaxation of the likeliest forms by B3LYP-D4 in C-PCM water, in PySCF (18 atoms): 412 s on 8 vCPUs (AMD EPYC).", "a search by a learned potential (OrbMol-v2, with a cheap continuum), with single points by B3LYP-D4 in C-PCM water in PySCF, 2 runs (3 to 8 atoms): 18 to 63 s each on 8 vCPUs (AMD EPYC).", "relaxation of the likeliest forms by B3LYP-D4 in C-PCM water, in PySCF, 2 runs (3 to 8 atoms): 17 to 76 s each on 4 vCPUs (AMD EPYC).", "vibrations by B3LYP-D4 in C-PCM water, in PySCF, 2 runs (3 to 8 atoms): 5 to 92 s each on 4 vCPUs (AMD EPYC).", "def2-TZVPD single points in PySCF, in four functionals in SMD water, and in ωB97M-V also in C-PCM and a vacuum, 11 runs (3 to 17 atoms): 11 to 1,385 s each on 4 vCPUs (AMD EPYC, Intel Xeon).", "vibrations by B3LYP-D4 in C-PCM water, in PySCF, 3 runs (15 to 20 atoms): 280 to 731 s each on 16 vCPUs (AMD EPYC, Intel Xeon).", "a search of outer waters by a learned potential (OrbMol-v2, with a cheap continuum), 5 runs (44 to 53 atoms): 692 to 1,092 s each on 32 vCPUs (AMD EPYC, Intel Xeon).", "relaxation with outer waters by B3LYP-D4 in C-PCM water, in PySCF, 5 runs (44 to 53 atoms): 292 to 1,184 s each on 16 vCPUs (AMD EPYC, Intel Xeon).", "vibrations with outer waters by B3LYP-D4 in C-PCM water, in PySCF, 8 runs (44 to 53 atoms): 1,257 to 2,569 s each on 32 vCPUs (AMD EPYC, Intel Xeon).", "def2-TZVPD single points in PySCF, in three functionals in SMD water, 2 runs (51 to 53 atoms): 584 to 1,089 s each on 32 vCPUs (AMD EPYC, Intel Xeon).", "def2-TZVPD single points in PySCF, in three functionals in SMD water, 3 runs (44 atoms): 649 to 722 s each on 16 vCPUs (AMD EPYC, Intel Xeon).", "relaxation of the likeliest forms by B3LYP-D4 in C-PCM water, in PySCF (23 atoms): 605 s on 16 vCPUs (AMD EPYC).", "def2-TZVPD single points in PySCF, in four functionals in SMD water, and in ωB97M-V also in C-PCM and a vacuum (20 atoms): 533 s on 8 vCPUs (AMD EPYC)."]}